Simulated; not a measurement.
{"formula": "In5Te", "space_group": "Cmmm", "property": "optical response and colour of a metal", "method": {"name": "r²SCAN", "program": "dft", "known_error": "In our tests on 21 metals, its reflectance near 633 nm missed the measured one by 4 percentage points in the median, but by 19 to 28 in copper, TiN and AuAl₂, and in an earlier test by 38 in VN."}, "notes": ["The spectrum is that of independent particles, without local fields or spin–orbit coupling. The free electrons' damping isn't calculated, but taken as 0.1 eV. The transitions between bands are smeared by 0.1 eV, and their lifetimes, which would smooth peaks and dips, are left out.", "A reflectance is a flat surface's at normal incidence, and the colour is that of its mirror reflection in daylight. They and ε are means over polarisations. The film is free-standing and has that mean ε, and the sunlight is AM1.5G. The sphere is far smaller than the wavelength, and a value for a range is a mean over photon energy.", "The lowest plasmon is taken as the first energy at which ε₁ rises through zero with an ε₂ under 2, or under 5 if that zero is sharp. The strongest peak of energy loss can lie far higher. Over 8 eV ε₁ often grazes zero, so the plasmon can be many eV wide, and another zero could have counted. Its energy hasn't been tested against measurement."], "structure": {"cell": {"a": 4.917, "b": 12.188, "c": 5.677}, "sites": [["In", "2a", 0, 0, 0], ["In", "4i", 0, 0.3265, 0], ["In", "4j", 0, 0.165, 0.5], ["Te", "2c", 0.5, 0, 0.5]], "relaxed_in": "r²SCAN", "starting_structure": "a calculated one from the Alexandria database"}, "values": {"unscreened_plasma_energy_of_free_electrons_eV": 4.99, "least_unscreened_plasma_energy_over_polarisations_eV": 4.59, "polarisation_of_plasmon_and_onset": "along a", "lowest_plasmon_eV": 11.49, "interband_onset_eV": null, "reflectance_percent": {"450 nm": 77, "550 nm": 78, "633 nm": 77, "650 nm": 77}, "permittivity_at_633_nm": {"ε1": -27, "ε2": 31}, "interband_ε2": {"0.5 eV": 110, "0.75 eV": 100, "1 eV": 95, "1.25 eV": 63, "1.5 eV": 50, "2 eV": 29, "3 eV": 10, "5 eV": 2.5}, "plasmonic_quality_−ε1/ε2_at_633_nm": 0.89, "colour_CIELAB": {"L*": 91, "a*": -1, "b*": 1, "C*": 1}, "sunlight_absorbed_by_an_opaque_piece_percent": 23, "daylight_through_a_10_nm_film_percent": 13, "width_of_hyperbolic_range_eV": 0.0, "absorption_of_a_small_sphere_in_water_um2_per_um3": {"400 to 700 nm": 8.6, "700 to 1350 nm": 2.1}, "mean_interband_ε2_from_800_to_2500_nm": 83}, "ground_state": {"method": "r²SCAN", "program": "dft", "energy_above_hull_meV_per_atom": 136, "magnetic_order": "none"}, "notes_on_the_results": {"notes": ["The free electrons' plasma energy is 4.99 eV (5.2 along a, 4.6 along b and 5.1 along c). The plasmon is given for light polarised along a, where the crystal conducts best. With the transitions between bands, the lowest plasmon lies at 11.49 eV, where that polarisation's ε₁ rises through zero and ε₂, with the free electrons' part, is 0.24.", "For light polarised along a, the ε₂ of the transitions between bands is already over 1 at 0.3 eV, the lowest energy that is looked at, so no onset is given. A clear window, in which it stays under 1 just above the plasmon, is looked for only where the plasmon lies under 5 eV.", "At 633 nm, by axis, ε is −39 + 30i along a, −28 + 41i along b and −15 + 22i along c. Depending on the polarisation, it reflects 83% along a, 77% along b and 71% along c, a contrast of 13 points by the unrounded values.", "The absorption of a small sphere of it in water has no strong, clear peak between 0.5 and 5 eV, but rises to 105 μm² per μm³ by 5 eV. The sphere's plasmon needs ε₁ near −3.5 and a small ε₂.", "From 0.51 eV to 0.95 eV, ε₁ is negative for one polarisation and positive for another. But to count as hyperbolic it has to be larger in size than ε₂ in both, and no such range is 0.05 eV wide. Within that stretch it comes nearest at 0.75 eV, where ε is −13 + 131i along a, 14 + 93i along b and −16 + 93i along c."]}, "run_times": {"this_property": ["r²SCAN single point with independent-particle optics (6 atoms, 360 k-points, 180-point k-mesh for the optics, 89 bands, k·p interpolation between the k-points): 70 s on 4 vCPUs (AMD EPYC)."]}}